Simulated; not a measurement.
{"material": "amorphous Ti₄₆Ge₃₃Ta₂₁ oxide", "nominal_atomic_percent": {"Ge": 10.63, "O": 67.79, "Ta": 6.76, "Ti": 14.81}, "how_its_cells_were_made": "The learned potential PET-MAD-S 1.6 cooled 6 melts of about 100 atoms (starting temperature 3100 to 4200 K) at 67 to 92 K/ps, with its pressure corrected to DFT's, to 45% of their starting temperature, and then to 300 K in a few ps. VASP, in r²SCAN+rVV10 without spin, then relaxed each glass's atoms and volume at 0 K. Springs kept the hot anions from pairing. So fast a quench leaves more disorder than a real glass has, and the composition may really crystallise or unmix.", "cells": 6, "density": {"method": "The volume that VASP's r²SCAN+rVV10 gave after the learned potential's quench.", "known_error": "It was 4% from the measured density (root mean square) in 45 oxide glasses and dense films.", "g_per_cm3": 4.69}, "thermal_conductivity": {"method": "Calculated by the harmonic theory of Allen and Feldman, in r²SCAN+rVV10 without spin, by our plane-wave PAW DFT code. That relaxed each cell's atoms again at its volume, to 0.003 eV/Å, and found its force constants by perturbation theory, at 500 eV and Γ. They were interpolated to 4×4×4 wavevectors, with the long-ranged forces of the Born charges. A mode's diffusivity sums its couplings to the others by the heat flux, and we gave that sum's delta function a Gaussian's standard deviation of 1.1 to 1.2 meV, which is four spacings of the lower half of the modes. The modes have Bose–Einstein statistics, and the structure is frozen at every temperature. Anharmonicity, the long free paths of sound waves, any electrons' heat and a film's interfaces are left out.", "known_error": "It usually reads low, and it failed its check on films. For about 55 bulk oxide glasses at room temperature, it gave a median 0.8 of the measured value, and 0.65 to 1.1 for eight in ten. About a quarter of those were measured as diffusivities, which we multiplied by our own heat capacities. For 19 oxide and nitride films the median was 0.8 too, but that range was 0.5 to 1.6, and it predicted the changes between one laboratory's films no better than assuming none. In–Zn and In–Ga–Zn oxides read 0.45 to 0.75, and no oxide of Hf or Zr could be checked. Other temperatures are nearly unchecked, and the cold values can be much lower still, as Si₃N₄'s was at 100 K.", "numerical_tests": "In tests on three to fourteen oxide cells each, other k-points, a higher cutoff or HSE06 moved the value at 300 K by under 2%. Twice the atoms moved Al₂O₃'s by 2%, and SiO₂'s by −1 ± 8%. VASP's force constants, with our own sum, agreed within 3% in two cells.", "at_300_k_w_per_m_k": 0.767, "its_standard_error_over_the_cells": 0.02, "by_cell_at_300_k_w_per_m_k": {"1": 0.738, "2": 0.793, "3": 0.84, "4": 0.792, "5": 0.747, "6": 0.69}, "thermal_diffusivity_at_300_k_mm2_per_s": 0.345, "by_temperature_w_per_m_k": {"100 K": 0.386, "150 K": 0.531, "200 K": 0.634, "250 K": 0.71, "300 K": 0.767, "400 K": 0.841, "500 K": 0.886, "600 K": 0.914}}, "minimum_thermal_conductivity": {"method": "Cahill and Pohl's formula, for comparison, with the speeds of sound from Voigt's averages of VASP's r²SCAN+rVV10 elastic constants. For those a learned potential proposed how the ions follow a strain.", "known_error": "For about 75 oxides and nitrides, the value at 300 K was a median 1.0 times the measured one, and 0.7 to 1.6 for eight in ten. Such cells' Young's moduli average about a fifth under the measured ones, so the speeds are probably a tenth low.", "longitudinal_and_transverse_speeds_km_per_s": [4.72, 2.66], "at_300_k_w_per_m_k": 0.9, "at_high_temperature_w_per_m_k": 0.99}, "thermodynamics": {"method": "Our harmonic sums over the same r²SCAN+rVV10 modes of our DFT code, at constant volume.", "known_error": "They weren't checked against measurements. They leave out anharmonicity, expansion, the glass transition and the configurational entropy.", "heat_capacity_j_per_g_k": {"100 K": 0.192, "150 K": 0.291, "200 K": 0.368, "250 K": 0.429, "300 K": 0.474, "400 K": 0.536, "500 K": 0.573, "600 K": 0.597}, "vibrational_entropy_at_300_k_j_per_k_and_mole_of_atoms": 18.5, "zero_point_energy_mev_per_atom": 75.9}, "vibrations": {"method": "Our sums over the same harmonic r²SCAN+rVV10 modes and Allen–Feldman diffusivities of our DFT code, with the cells pooled. A participation ratio is 1 where all atoms share a mode's energy equally.", "known_error": "They weren't checked against measurements. In four cells of various glasses, VASP's wavenumbers agreed within about 5 cm⁻¹ (root mean square). So small a cell describes the lowest band poorly, and overstates a localised mode's participation ratio.", "columns": ["per cent of the modes", "their mean diffusivity in mm²/s", "per cent of the conductivity at 300 K", "their mean participation ratio at Γ", "per cent of the infrared intensity at Γ, by the Born charges of every cell"], "by_wavenumber_per_cm": {"0 to 100": [8.4, 0.573, 19.3, 0.29, 0.4], "100 to 200": [16.2, 0.419, 26.3, 0.42, 2.8], "200 to 300": [17.9, 0.355, 22.8, 0.44, 10.3], "300 to 400": [13.3, 0.274, 11.8, 0.39, 12.1], "400 to 500": [11.2, 0.218, 6.8, 0.3, 13.1], "500 to 600": [9.4, 0.206, 4.5, 0.24, 16.9], "600 to 700": [6.7, 0.234, 3.0, 0.19, 17.6], "700 to 800": [6.5, 0.266, 2.6, 0.19, 15.9], "800 to 900": [5.3, 0.301, 1.9, 0.2, 7.1], "900 to 1000": [4.5, 0.229, 1.0, 0.13, 3.4], "1000 to 1100": [0.5, 0.046, 0.0, 0.05, 0.4]}}, "dielectric_response": {"method": "Perturbation theory in r²SCAN+rVV10 by our DFT code, on a shifted 2×2×2 mesh, with the ions' part from the harmonic modes at Γ. One soft mode can dominate that part in a cell, so these are medians over every cell.", "known_error": "These weren't themselves checked against measurements. In 356 oxide cells both constants were a median 2% above those of a method in VASP, whose static constant erred by about 25% against measured oxides. That one was 1.6 to 1.8 times too high for five of nine films with much La or Zr, and only 0.4 to 0.6 of the four highest measured constants, those of Nb₂O₅, SrTa₂O₆, LaLuO₃ and a bismuth borate.", "electronic_dielectric_constant": 4.07, "static_dielectric_constant": 14.9, "mean_born_charges_e": {"Ge": 3.97, "O": -2.27, "Ta": 5.84, "Ti": 4.85}}, "run_times": ["r²SCAN+rVV10 relaxation, perturbation theory with a field and Allen–Feldman sums in our DFT code, 6 runs (99 to 103 atoms): 559 to 730 s each on 16 vCPUs (AMD EPYC)."]}